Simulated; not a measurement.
{"formula": "Ta2CrCo3", "space_group": "R-3m", "property": "electric field gradients and quadrupole couplings", "method": {"name": "r²SCAN", "program": "dft", "known_error": "In our tests on 74 crystals, none a known magnet or with a U, 83 quadrupole couplings lay typically 10% from the measured ones, but small ones can be far off, and in four salts with nearly degenerate d orbitals Fe's Mössbauer splittings were mostly 1.6 to 3 times too large."}, "notes": ["The gradients are for atoms at rest. Vzz is the tensor's principal value of largest size. A coupling is the size of eQVzz/h, for the isotope's tabulated quadrupole moment Q (Stone, IAEA, INDC(NDS)-0833, 2021).", "Spin–orbit coupling is left out, which can move the gradients at and beside Ta. In our tests it moved some heavy elements' by next to nothing, and Bi's in Bi₂Se₃ by over half.", "The gradients are those of the magnetic state, whose order, uneven filling of the orbitals or slight distortion can give a site a gradient or an asymmetry that the structure's symmetry forbids. Where it makes a site's atoms differ, the largest is given. An NQR line leaves out the hyperfine field of that order, which would split it.", "The remaining notes are on the crystal's structure and ground state.", "r²SCAN puts the magnetic metals Cr, Fe and Co too low in energy beside many of their compounds, so one that has been made can seem unstable, most of all where that element is among its competing phases.", "r²SCAN can give a metal moments that are too large, or that the real one lacks, and can choose the wrong order."], "caution": "Some of these results are doubtful; see the notes after them.", "values": {"sites": {"Ta": {"Vzz_1e21_V_per_m2": -2.87, "asymmetry": 0.0, "isotope": "181Ta", "quadrupole_coupling_size_MHz": 220, "highest_NQR_line_MHz": 47.1}, "Cr": {"Vzz_1e21_V_per_m2": -1.85, "asymmetry": 0.0, "isotope": "53Cr", "quadrupole_coupling_size_MHz": 6.73, "highest_NQR_line_MHz": 3.36}, "Co": {"Vzz_1e21_V_per_m2": -5.22, "asymmetry": 0.08, "Vzz_axis": "at 12° to its shortest bond (to Cr)", "isotope": "59Co", "quadrupole_coupling_size_MHz": 53.0, "highest_NQR_line_MHz": 11.3}}}, "structure": {"cell": {"a": 4.814, "c": 11.769}, "sites": [["Ta", "6c", 0, 0, 0.3738], ["Cr", "3a", 0, 0, 0], ["Co", "9d", 0.5, 0, 0.5]], "relaxed_in": "r²SCAN", "starting_structure": "a calculated one from the Alexandria database"}, "ground_state": {"method": "r²SCAN", "program": "dft", "energy_above_hull_meV_per_atom": 80, "magnetic_order": "ferromagnetic"}, "notes_on_the_results": {"notes": ["Among the atoms of Co, Vzz lies along 3 different directions.", "By Löwdin's projections, Co's d orbitals hold 7.74 electrons, and dxy + dx²−y² − (dxz + dyz)/2 − dz² is −0.13, with z along the axis of Vzz. These counts move charge from anions to cations, so they compare only between sites with like neighbours, and to about 0.03 electron. A positive imbalance makes Vzz more positive, but uneven p orbitals, which aren't counted, often outweigh it.", "At Ta and Cr, a coarser mesh of k-points may change the gradient by up to a quarter, or by 0.04 × 10²¹ V/m² where it is small."]}, "run_times": {"this_property": ["r²SCAN single point with electric field gradients, 2 runs (6 atoms, spin-polarised): 42 s (13×13×13 k-mesh) and 97 s (17×17×17 k-mesh) on 16 vCPUs (AMD EPYC).", "r²SCAN single point (6 atoms, 10×10×10 k-mesh, spin-polarised): 82 s on 4 vCPUs (AMD EPYC).", "Together these used 43 vCPU-minutes."]}}